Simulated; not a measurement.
{"formula": "Ti2C", "space_group": "Fd-3m", "property": "phonon spectrum", "method": {"name": "harmonic phonons by finite displacements in r²SCAN", "program": "The DFT code for the forces and phonopy 4.13 for the interpolation, with our own scripts for the force constants and sums", "known_error": "In our tests on crystals that r²SCAN makes metals without moments, the entropy at 298 K was typically 2% from the measured one and at worst 13% too low (13 crystals), the highest optical frequency at Γ, without any longitudinal shift, typically 4% and at worst 14% (14), and the zone's boundary wasn't tested."}, "notes": ["The force constants are from frozen waves at 3 distinct wavevectors, on a superlattice that is at least 12 Å across.", "The electrons are smeared by 0.15 eV, which weakens any anomaly that comes from the Fermi surface.", "The sums over the modes are given whether or not the crystal survives to each temperature, and leave out anharmonicity, thermal expansion and the electrons' part.", "The k-points can move a metal's low modes far: in our tests a denser mesh raised one by half in one metal, and made a large imaginary one real in another.", "An instability that the Fermi surface causes between the calculated wavevectors could be missed, as could a weak one to a uniform strain.", "The Debye temperature is that of a Debye spectrum with the same mean frequency, and can lie far from the usual one, which rests on the sound waves.", "The dispersion's lines are in the reciprocal axes of the conventional cell, and run from Γ up to the wave that doubles the primitive cell. A point with * is interpolated, which is least sure for the lowest branches, and can make a real mode imaginary."], "structure": {"origin_choice": 2, "cell": {"a": 8.621}, "sites": [["Ti", "32e", 0.2437, 0.2437, 0.2437], ["C", "16c", 0, 0, 0]], "relaxed_in": "r²SCAN", "starting_structure": "a calculated one from the Materials Project"}, "values": {"has_imaginary_modes": false, "highest_frequency_cm-1": 721, "optical_frequencies_at_gamma_cm-1": [224, 224, 224, 243, 243, 243, 247, 247, 247, 260, 260, 266, 266, 276, 276, 276, 330, 344, 344, 344, 368, 581, 581, 581, 602, 602, 602, 621, 621, 697, 697, 697, 721], "frequencies_at_zone_boundary_cm-1": {"L": [105, 105, 176, 176, 194, 201, 240, 240, 242, 256, 256, 257, 257, 265, 270, 270, 283, 283, 296, 301, 339, 339, 347, 347, 583, 592, 601, 601, 601, 601, 614, 614, 698, 702, 702, 713], "X": [155, 155, 180, 180, 212, 212, 227, 227, 232, 232, 257, 257, 263, 263, 267, 267, 276, 276, 307, 307, 323, 323, 348, 348, 591, 591, 596, 596, 604, 604, 606, 606, 701, 701, 706, 706]}, "dispersion_cm-1": {"(ζ, 0, 0)": {"ζ = 0": [0, 0, 0, 224, 224, 224, 243, 243, 243, 247, 247, 247, 260, 260, 266, 266, 276, 276, 276, 330, 344, 344, 344, 368, 581, 581, 581, 602, 602, 602, 621, 621, 697, 697, 697, 721], "ζ = 1/2*": [96, 96, 126, 202, 202, 226, 236, 236, 236, 238, 257, 257, 265, 265, 266, 267, 274, 274, 285, 324, 337, 337, 346, 358, 586, 586, 590, 601, 601, 604, 615, 617, 699, 699, 699, 716], "ζ = 1": [155, 155, 180, 180, 212, 212, 227, 227, 232, 232, 257, 257, 263, 263, 267, 267, 276, 276, 307, 307, 323, 323, 348, 348, 591, 591, 596, 596, 604, 604, 606, 606, 701, 701, 706, 706]}, "(ζ, ζ, 0)": {"ζ = 0": [0, 0, 0, 224, 224, 224, 243, 243, 243, 247, 247, 247, 260, 260, 266, 266, 276, 276, 276, 330, 344, 344, 344, 368, 581, 581, 581, 602, 602, 602, 621, 621, 697, 697, 697, 721], "ζ = 1/2*": [101, 133, 167, 182, 197, 207, 215, 242, 251, 251, 253, 256, 260, 266, 268, 270, 282, 283, 286, 313, 335, 337, 345, 351, 587, 590, 593, 599, 600, 609, 611, 614, 700, 700, 701, 713], "ζ = 1": [155, 155, 180, 180, 212, 212, 227, 227, 232, 232, 257, 257, 263, 263, 267, 267, 276, 276, 307, 307, 323, 323, 348, 348, 591, 591, 596, 596, 604, 604, 606, 606, 701, 701, 706, 706]}, "(ζ, ζ, ζ)": {"ζ = 0": [0, 0, 0, 224, 224, 224, 243, 243, 243, 247, 247, 247, 260, 260, 266, 266, 276, 276, 276, 330, 344, 344, 344, 368, 581, 581, 581, 602, 602, 602, 621, 621, 697, 697, 697, 721], "ζ = 1/4*": [64, 64, 131, 204, 204, 206, 241, 241, 248, 249, 249, 257, 262, 262, 268, 268, 278, 279, 279, 324, 341, 341, 344, 360, 582, 588, 588, 598, 604, 604, 617, 617, 697, 699, 699, 717], "ζ = 1/2": [105, 105, 176, 176, 194, 201, 240, 240, 242, 256, 256, 257, 257, 265, 270, 270, 283, 283, 296, 301, 339, 339, 347, 347, 583, 592, 601, 601, 601, 601, 614, 614, 698, 702, 702, 713]}}, "density_of_states": {"bin_width_cm-1": 40, "percent_of_modes": [0, 1, 2, 3, 7, 9, 25, 8, 11, 0, 0, 0, 0, 0, 11, 11, 0, 11, 0]}, "mean_frequency_cm-1": 379, "mean_frequency_by_element_cm-1": {"Ti": 270, "C": 599}, "debye_temperature_of_the_mean_frequency_K": 728, "widest_gap_cm-1": 213, "branch_groups": [{"branches": 24, "range_cm-1": [0, 368], "kinetic_energy_percent": {"Ti": 96}}, {"branches": 8, "range_cm-1": [581, 621], "kinetic_energy_percent": {"C": 90}}, {"branches": 4, "range_cm-1": [697, 721], "kinetic_energy_percent": {"C": 94}}], "zero_point_energy_meV_per_atom": 70.6, "vibrational_free_energy_meV_per_atom": {"50 K": 71, "100 K": 70, "200 K": 63, "298 K": 49, "600 K": -28, "1000 K": -186}, "vibrational_entropy_J_per_K_mol_atoms": {"50 K": 0.4, "100 K": 2.9, "200 K": 10.1, "298 K": 16.8, "600 K": 31.6, "1000 K": 43.7}, "isochoric_heat_capacity_J_per_K_mol_atoms": {"50 K": 1.3, "100 K": 6.5, "200 K": 14.5, "298 K": 18.7, "600 K": 23.0, "1000 K": 24.2}, "isochoric_specific_heat_at_298_K_J_per_g_K": 0.52, "mean_on_site_force_constant_N_per_m": {"Ti": 231, "C": 266}, "rms_displacement_along_one_axis_at_298_K_Å": {"Ti": 0.061, "C": 0.067}, "rms_displacement_along_one_axis_at_0_K_Å": {"Ti": 0.039, "C": 0.052}}, "ground_state": {"method": "r²SCAN", "program": "dft", "energy_above_hull_meV_per_atom": 5, "magnetic_order": "none"}, "notes_on_the_results": {"notes": ["The zone's boundary is listed only where a wave doubles the cell. The softest mode there has 89% of its kinetic energy on Ti and 11% on C, and moves the atoms mostly across the wavevector."]}, "run_times": {"this_property": ["r²SCAN single point (12 atoms, 8×8×8 k-mesh): 5 s on 4 vCPUs (AMD EPYC).", "r²SCAN single point, 12 runs: from 19 s (12 atoms, 8×8×8 k-mesh) to 91 s (24 atoms, 256 k-points) on 16 vCPUs, summing to 10 min.", "phonopy, phonon spectrum and thermal properties from given force constants (12 atoms): 2 s on 4 vCPUs (AMD EPYC).", "phonopy, phonon density of states from given force constants (12 atoms): 1 s on 4 vCPUs (AMD EPYC).", "phonopy, phonon dispersion from given force constants (12 atoms): 1 s on 4 vCPUs (AMD EPYC).", "Together these used 2.7 vCPU-hours."]}}